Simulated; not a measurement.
{"formula": "CaCu2O3", "space_group": "Pmmn", "property": "band gap and magnetic moments under pressure", "method": {"name": "r²SCAN, from cells of slightly less and more volume with the shape and atoms relaxed, at 0 K", "program": "our DFT code", "known_error": "In our tests of r²SCAN on nine mostly stiff crystals without moments, the gap's dE/d ln V was on average 1.0 eV from the measured one and its dE/dP 7 meV per GPa, though a soft crystal's error per GPa can be many times that, and those tests say nothing of a magnet's slopes."}, "notes": ["The remaining notes are on the crystal's structure and ground state.", "r²SCAN can choose the wrong magnetic order, or give one to a crystal that really has none."], "caution": "Some of these results are doubtful; see the notes after them.", "structure": {"origin_choice": 2, "cell": {"a": 4.046, "b": 10.243, "c": 3.524}, "sites": [["Ca", "2a", 0.25, 0.25, 0.1167], ["Cu", "4e", 0.25, 0.5846, 0.3767], ["O", "2b", 0.25, 0.75, 0.1516], ["O", "4e", 0.25, 0.0844, 0.5912]], "relaxed_in": "r²SCAN", "starting_structure": "a calculated one from the Materials Project"}, "values": {"gap_slope_with_pressure_meV_per_GPa": 3.3, "gap_slope_with_log_volume_eV": -0.21, "least_direct_gap_slope_with_log_volume_eV": -0.34, "log_moment_slope_with_log_volume": -0.02, "hydrostatic_bulk_modulus_GPa": 64.2}, "ground_state": {"method": "r²SCAN", "program": "our DFT code", "energy_above_hull_meV_per_atom": 36, "band_gap_eV": 1.16, "magnetic_order": "antiferromagnetic"}, "notes_on_the_results": {"notes": ["With 2% less and more volume (steps of 0.02 in ln V), and the shape and atoms relaxed, in the same magnetic order, the pressure changes by +1.30 and −1.27 GPa, which is a bulk modulus of 64.2 GPa. Each 1% of volume changes a by 0.14%, b by 0.12% and c by 0.74%.", "The r²SCAN gap changes by +6 meV when squeezed and by −3 meV when stretched, so dE/d ln V is −0.21 eV and dE/dP is 3.3 meV per GPa. The two sides differ, so that slope is rough.", "The least direct gap changes by +8 meV when squeezed and by −5 meV when stretched, so its dE/d ln V is −0.34 eV and its dE/dP is 5.3 meV per GPa.", "The integral of the spin density's size, which is 0.24 μB per atom, changes by +0.14% when squeezed and by +0.06% when stretched, so d ln m/d ln V is −0.02.", "A slope of under 1 eV in the volume is within the method's error, so even its sign is unsure.", "The remaining notes are on the crystal's structure and ground state.", "An estimate puts this formula's other structure higher. It rests on a stored DFT result in VASP's r²SCAN, shifted by a fit to the scale of our DFT code's r²SCAN. Only the shift depends on a structure that a learned potential relaxed.", "Without a U, the gap in r²SCAN of a compound with moments on an open d shell can be several times too narrow."]}, "run_times": {"this_property": ["Our DFT code, r²SCAN relaxation in a fixed cell, 9 runs (24 atoms, 144 k-points, spin-polarised): from 37 s (2 steps) to 3.3 min (5 steps) on 16 vCPUs, summing to 14 min.", "Our DFT code, r²SCAN single point with band energies, 3 runs (24 atoms, 144 k-points, spin-polarised): from 27 s to 43 s (both of those: bands at 79 k-points) on 16 vCPUs (AMD EPYC), summing to 1.7 min.", "Together these used 4.3 vCPU-hours."]}}